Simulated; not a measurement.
{"material": "amorphous SiO₂/largely crystalline HfO₂ with an oxide layer of 75% Ca and 25% La", "family": "dipole layers between amorphous silica and largely crystalline hafnia", "design": {"dopant": "La", "codopant": "Ca", "share": 75}, "added_cations_1e14_per_cm2": {"Ca": 5.44, "La": 1.81}, "method": "Learned potentials made this structure. NEP89 quenched the two films, and PET-MAD relaxed them, and then, with every mass set to 25 u, melted the middle of the stack at 5000 K, held it at 3200 K for 4.5 ps, cooled it to 1400 K in 9 ps and then to 100 K, and relaxed it. r²SCAN at 500 eV (PAW, Γ point, dipole correction) then relaxed it for up to 12 steps, towards 0.12 eV/Å. Atoms tagged 0 stayed where the potentials put them, and those tagged 2 moved as one body. The undoped stacks' and crystalline oxides' values were calculated beforehand in the DFT code, with the same PAW files. A threshold shift is the vacuum step of a blank, which is the same stack with a layer of HfO₂, less this stack's.", "check_against_measurements": "This method missed its check: for six elements, differences between mean shifts were 0.32 V off, where 0.25 was allowed and predicting no change gives 0.44. That supports a large change's direction, and not its size. The other quantities are unchecked. No measured shift was compared for Ca.", "limits": "There is no silicon channel, gate metal or fixed charge, and the layer was put at the interface by hand. The potentials have no explicit long-range electrostatics. PET-MAD's energies favour large dipoles more than r²SCAN's do, so it probably exaggerates differences between layers. The slab's free faces can set its gap. The melt's height is fixed by an assumed volume for each oxide, which the added thickness mostly repeats.", "note": "This is one small glass. Its step scatters from glass to glass by 0.6 to 1.2 V, depending on the layer, so only the mean of many is a prediction. A state's shares are as the DFT code divides it among the atoms, and another division would give other shares.", "zero_of_the_shifts": "The blank only adds HfO₂ to HfO₂, which should shift nothing, yet its vacuum step lies 0.26 ± 0.05 V from that of the stack with no layer, for an unknown cause. So the zero of these shifts is unsure by about that much, and those from the blank were mostly more negative than the measured ones.", "threshold_shift_of_all_cells_V": {"mean": -0.811, "standard_error": 0.077, "cells": 128, "mean_from_the_stack_with_no_layer": -0.547}, "r2SCAN": {"vacuum_step_hafnia_less_silica_eV": -0.459, "slab_gap_eV": 4.127, "highest_filled_state_shares": {"O": 0.95, "Si": 0.0, "Hf": 0.05, "La": 0.0, "Ca": 0.0}, "lowest_empty_state_shares": {"O": 0.49, "Si": 0.01, "Hf": 0.47, "La": 0.01, "Ca": 0.02}, "threshold_shift_V": -1.163, "largest_force_left_eV_per_angstrom": 0.324, "dopants": {"Ca": {"effective_coordination_number": 5.58, "oxygen_bond_angstrom": 2.34, "share_of_its_oxygens_on_Si": 0.48, "share_of_its_oxygens_on_Hf": 0.67}, "La": {"effective_coordination_number": 7.13, "oxygen_bond_angstrom": 2.471, "share_of_its_oxygens_on_Si": 0.23, "share_of_its_oxygens_on_Hf": 0.85}}, "Si_O_Si_bridges": 43, "oxygens_on_one_Si": 10, "O_O_bonds": 0}, "structure_from_the_learned_potentials": {"cell_angstrom": [10.5, 10.5, 29.0], "elements": "O Si O Si O O O Si Si Si Si O O O O O O O Si O O O O O O O O Si Si O O O Si Si Si Si O O O O O Si O Si Si O O Si O O O Si Si Si O O Si O O O O O O O O O O Si Si O O Si O O O O Hf O Hf O Hf O O O O O O O Hf O O O O Hf O Hf Hf Hf Hf Hf O O O O O O O O Hf Hf O O O O O O O O Hf Hf O O Hf O Hf O O Hf O Hf O Hf O O Hf O Hf O Hf Hf O Hf O O La O Ca Ca O Ca La O Ca Ca O O O O Ca O O", "tags": "11100011011101111000110011011101001011001111000111100000000100000100000112211211111112122112122122112222121111211122211212222222211211212212112211111111111111111", "positions_angstrom": [[0.968, 6.495, 11.598], [1.326, 0.191, 12.18], [6.32, 2.439, 9.989], [8.991, 2.382, 6.594], [5.299, 9.043, 7.493], [9.316, 6.219, 5.508], [0.264, 4.094, 11.974], [8.067, 8.125, 15.452], [4.609, 7.704, 8.076], [1.594, 4.976, 11.591], [5.215, 2.561, 11.198], [1.997, 0.27, 10.729], [9.418, 9.768, 7.855], [8.462, 5.046, 13.033], [6.894, 5.66, 9.953], [5.454, 4.14, 11.648], [4.327, 5.3, 9.619], [3.86, 3.095, 8.381], [1.38, 1.75, 6.953], [6.755, 5.609, 5.5], [2.616, 4.656, 12.785], [4.945, 7.946, 9.617], [10.026, 8.776, 5.507], [5.055, 3.831, 6.242], [8.202, 0.712, 13.06], [8.552, 0.927, 10.278], [8.08, 2.36, 7.948], [4.315, 8.063, 11.085], [9.185, 4.465, 11.732], [2.717, 8.063, 10.734], [10.437, 7.407, 7.706], [5.556, 1.832, 12.561], [5.292, 5.45, 6.174], [2.692, 6.386, 6.525], [2.85, 1.139, 9.673], [8.342, 5.941, 9.134], [4.941, 6.656, 11.741], [9.299, 5.249, 10.261], [0.071, 2.704, 6.866], [8.96, 0.892, 5.889], [2.013, 4.43, 10.099], [8.923, 1.365, 11.814], [4.73, 9.165, 12.133], [1.161, 8.022, 11.12], [9.948, 10.167, 6.357], [8.339, 5.241, 7.693], [8.464, 3.611, 5.675], [7.456, 1.557, 9.237], [0.04, 1.203, 12.097], [7.974, 1.242, 18.043], [2.168, 0.699, 13.442], [4.161, 2.634, 6.859], [5.199, 0.071, 8.008], [8.218, 5.172, 6.074], [0.951, 0.298, 6.355], [2.693, 2.35, 6.187], [10.4, 7.28, 6.075], [2.547, 5.174, 7.618], [3.906, 0.121, 8.986], [0.046, 8.483, 10.023], [8.208, 7.57, 8.974], [5.4, 6.366, 7.541], [3.919, 6.022, 5.491], [6.625, 0.3, 8.716], [1.715, 1.569, 8.516], [3.704, 2.164, 10.661], [4.995, 1.237, 6.882], [9.597, 8.398, 8.705], [3.162, 4.442, 8.946], [3.12, 7.67, 7.419], [1.366, 6.71, 5.673], [5.494, 5.48, 10.72], [5.2, 4.395, 17.679], [1.756, 9.763, 23.505], [1.757, 6.266, 23.509], [10.466, 1.021, 17.624], [4.196, 4.496, 19.428], [1.754, 2.763, 23.506], [2.925, 0.639, 15.431], [0.133, 6.219, 19.828], [4.129, 1.209, 19.204], [5.438, 6.216, 19.888], [7.05, 4.285, 15.888], [4.965, 9.785, 19.625], [2.763, 2.628, 15.38], [4.161, 4.516, 21.496], [4.507, 10.088, 15.125], [9.41, 4.521, 21.495], [2.906, 8.014, 23.081], [2.911, 2.934, 19.073], [7.131, 1.697, 15.658], [9.414, 8.013, 21.496], [0.496, 7.896, 17.06], [2.903, 1.014, 23.078], [6.682, 1.016, 21.692], [1.378, 6.494, 18.192], [0.32, 9.764, 21.976], [5.571, 6.265, 21.98], [4.258, 7.826, 19.331], [1.132, 9.691, 17.807], [9.407, 1.02, 21.493], [1.436, 4.516, 21.691], [9.447, 9.768, 23.444], [9.445, 2.768, 23.445], [7.719, 6.916, 16.539], [9.449, 6.265, 23.451], [8.592, 9.517, 16.155], [1.228, 10.151, 15.771], [5.894, 5.961, 16.62], [9.463, 4.592, 19.392], [6.686, 4.517, 21.69], [2.495, 5.361, 16.895], [2.422, 8.396, 18.667], [2.951, 6.081, 19.433], [4.157, 1.015, 21.496], [7.008, 6.265, 23.509], [4.198, 9.766, 23.453], [6.652, 8.546, 14.812], [2.764, 5.364, 14.825], [8.152, 1.016, 23.077], [2.748, 0.529, 17.668], [4.198, 6.263, 23.449], [8.157, 8.014, 23.08], [1.441, 8.015, 21.69], [2.903, 4.513, 23.08], [7.004, 2.767, 23.507], [6.688, 8.014, 21.692], [5.567, 2.766, 21.979], [7.007, 9.764, 23.506], [8.936, 1.013, 16.112], [5.216, 1.405, 17.577], [5.569, 9.764, 21.98], [10.392, 2.814, 19.745], [5.119, 7.665, 17.496], [0.318, 2.766, 21.976], [9.185, 7.461, 14.525], [8.155, 4.516, 23.079], [1.432, 1.015, 21.689], [9.46, 1.058, 19.375], [0.32, 6.266, 21.98], [5.4, 2.741, 19.863], [6.626, 2.861, 17.383], [4.163, 8.021, 21.498], [4.194, 2.765, 23.448], [9.248, 5.209, 15.398], [0.107, 9.957, 19.661], [5.946, 9.828, 16.874], [1.065, 2.809, 13.723], [8.524, 2.961, 11.727], [6.897, 3.275, 13.713], [1.432, 3.082, 17.207], [0.909, 9.098, 12.363], [6.156, 10.411, 13.408], [4.612, 7.907, 14.081], [2.536, 7.202, 14.404], [7.835, 3.98, 18.578], [10.452, 4.893, 17.667], [4.837, 5.809, 15.007], [0.69, 8.306, 14.684], [9.962, 2.501, 15.362], [0.867, 4.758, 14.878]]}, "structure_after_r2SCAN": {"cell_angstrom": [10.5, 10.5, 29.0], "elements": "O Si O Si O O O Si Si Si Si O O O O O O O Si O O O O O O O O Si Si O O O Si Si Si Si O O O O O Si O Si Si O O Si O O O Si Si Si O O Si O O O O O O O O O O Si Si O O Si O O O O Hf O Hf O Hf O O O O O O O Hf O O O O Hf O Hf Hf Hf Hf Hf O O O O O O O O Hf Hf O O O O O O O O Hf Hf O O Hf O Hf O O Hf O Hf O Hf O O Hf O Hf O Hf Hf O Hf O O La O Ca Ca O Ca La O Ca Ca O O O O Ca O O", "tags": "11100011011101111000110011011101001011001111000111100000000100000100000112211211111112122112122122112222121111211122211212222222211211212212112211111111111111111", "positions_angstrom": [[0.95, 6.535, 11.59], [1.401, 0.22, 12.145], [6.309, 2.493, 9.902], [8.991, 2.382, 6.594], [5.299, 9.043, 7.493], [9.316, 6.219, 5.508], [0.199, 4.181, 11.979], [8.026, 8.174, 15.138], [4.609, 7.704, 8.076], [1.556, 5.012, 11.563], [5.219, 2.576, 11.117], [1.991, 0.25, 10.662], [9.418, 9.768, 7.855], [8.222, 5.125, 12.773], [6.893, 5.666, 9.944], [5.386, 4.16, 11.575], [4.315, 5.338, 9.573], [3.86, 3.095, 8.381], [1.38, 1.75, 6.953], [6.755, 5.609, 5.5], [2.594, 4.66, 12.73], [4.978, 7.955, 9.608], [10.026, 8.776, 5.507], [5.055, 3.831, 6.242], [8.304, 0.651, 13.174], [8.461, 0.876, 10.35], [8.08, 2.36, 7.948], [4.278, 8.058, 11.047], [9.112, 4.442, 11.645], [2.704, 8.012, 10.597], [10.437, 7.407, 7.706], [5.642, 1.869, 12.457], [5.292, 5.45, 6.174], [2.692, 6.386, 6.525], [2.852, 1.141, 9.651], [8.342, 5.941, 9.134], [4.909, 6.667, 11.706], [9.317, 5.188, 10.176], [0.071, 2.704, 6.866], [8.96, 0.892, 5.889], [1.994, 4.436, 10.085], [8.932, 1.344, 11.856], [4.587, 9.181, 12.101], [1.175, 8.043, 11.072], [9.948, 10.167, 6.357], [8.339, 5.241, 7.693], [8.464, 3.611, 5.675], [7.453, 1.556, 9.239], [0.052, 1.161, 12.049], [7.356, 0.955, 17.667], [2.291, 0.821, 13.308], [4.161, 2.634, 6.859], [5.199, 0.071, 8.008], [8.218, 5.172, 6.074], [0.951, 0.298, 6.355], [2.693, 2.35, 6.187], [10.4, 7.28, 6.075], [2.547, 5.174, 7.618], [3.906, 0.121, 8.986], [0.033, 8.509, 10.018], [8.208, 7.57, 8.974], [5.4, 6.366, 7.541], [3.919, 6.022, 5.491], [6.625, 0.3, 8.716], [1.715, 1.569, 8.516], [3.699, 2.172, 10.632], [4.995, 1.237, 6.882], [9.597, 8.398, 8.705], [3.162, 4.442, 8.946], [3.12, 7.67, 7.419], [1.366, 6.71, 5.673], [5.477, 5.517, 10.68], [5.112, 4.51, 17.346], [1.449, 9.96, 22.973], [1.45, 6.463, 22.978], [9.938, 1.201, 17.047], [3.757, 4.744, 18.845], [1.447, 2.96, 22.974], [2.988, 0.788, 15.438], [-0.191, 6.36, 19.345], [3.778, 1.381, 18.818], [5.143, 6.39, 19.342], [7.114, 4.353, 15.852], [4.714, 9.948, 19.11], [2.757, 2.782, 15.214], [3.854, 4.713, 20.964], [4.422, 10.089, 14.975], [9.103, 4.718, 20.963], [2.6, 8.211, 22.549], [2.597, 3.088, 18.773], [6.788, 1.835, 15.261], [9.107, 8.21, 20.964], [0.166, 7.986, 16.714], [2.596, 1.211, 22.546], [6.374, 1.213, 21.16], [1.118, 6.636, 17.852], [0.014, 9.961, 21.444], [5.264, 6.462, 21.448], [3.956, 8.014, 18.841], [0.698, 9.839, 17.417], [9.1, 1.217, 20.961], [1.129, 4.713, 21.159], [9.14, 9.965, 22.912], [9.138, 2.965, 22.914], [7.723, 7.006, 16.288], [9.142, 6.462, 22.92], [8.519, 9.612, 15.738], [1.204, 10.277, 15.46], [5.899, 6.053, 16.355], [9.186, 4.653, 18.933], [6.378, 4.714, 21.158], [2.494, 5.255, 16.957], [2.129, 8.581, 18.149], [2.613, 6.39, 19.21], [3.85, 1.212, 20.964], [6.701, 6.462, 22.977], [3.891, 9.963, 22.922], [6.574, 8.481, 14.52], [2.787, 5.215, 14.817], [7.845, 1.213, 22.546], [2.27, 0.76, 17.506], [3.891, 6.46, 22.917], [7.85, 8.212, 22.548], [1.134, 8.212, 21.158], [2.596, 4.71, 22.548], [6.698, 2.964, 22.975], [6.381, 8.211, 21.16], [5.26, 2.964, 21.448], [6.7, 9.961, 22.974], [8.628, 1.128, 15.321], [4.691, 1.475, 16.992], [5.262, 9.961, 21.449], [10.24, 2.998, 19.252], [4.89, 7.736, 17.012], [0.011, 2.963, 21.445], [9.136, 7.523, 14.177], [7.848, 4.713, 22.547], [1.125, 1.212, 21.157], [8.932, 1.339, 18.809], [0.013, 6.463, 21.448], [5.13, 2.867, 19.277], [6.314, 2.786, 17.136], [3.856, 8.218, 20.967], [3.888, 2.962, 22.916], [9.211, 5.268, 15.0], [-0.331, 10.248, 19.164], [5.907, 9.891, 16.765], [1.102, 2.81, 13.562], [8.539, 2.917, 11.719], [6.482, 3.657, 13.652], [1.093, 3.087, 16.953], [1.009, 9.118, 12.319], [6.034, 10.43, 13.318], [4.436, 7.95, 14.115], [2.456, 7.076, 14.523], [7.825, 3.296, 18.43], [10.195, 5.01, 17.263], [4.88, 5.677, 14.725], [0.666, 8.327, 14.503], [9.683, 2.666, 14.775], [0.887, 4.69, 14.865]]}, "run_times": ["melt and quench of 2 cells with the learned potential PET-MAD, 64 runs (161 atoms): 1,942 to 5,912 s each on 4 vCPUs (AMD EPYC, Intel Xeon).", "r²SCAN relaxation, 128 runs (161 atoms): 113 to 760 s each on 16 vCPUs (AMD EPYC, Intel Xeon).", "HSE06 single point, 4 runs (161 atoms): 579 to 783 s each on 16 vCPUs (AMD EPYC, Intel Xeon)."]}